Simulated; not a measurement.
{"formula": "Ca2AlTaO6", "space_group": "P2_1/c", "property": "the electronic and static permittivities, Born charges and optical vibrations at Γ", "method": {"name": "the dielectric response, starting from the crystal as relaxed in r²SCAN0", "program": "our DFT code", "run_in": "r²SCAN0", "by_quantity": ["birefringence: r²SCAN0, of the electrons alone, at long wavelengths; in size", "refractive index: r²SCAN0, of the electrons alone, at long wavelengths"], "in_general": "Perturbation theory gives the electronic permittivity and, except in most magnets, the Born charges. Where it can't take the ground state's functional, another stands in. Harmonic vibrations give the ions' part. Against measurements, r²SCAN's electronic permittivity was typically 5% off (HSE06's 2%), at worst 31% high or 66% low, and the top frequency 3%. Across 120 crystals, r²SCAN's static permittivity was typically 4% off below 20, and 21% above. Our DFT code gives the electrons' response and force constants. A repeat uses VASP. Our own scripts take slopes where runs give only forces or Berry phases, impose symmetry and sum rules, find the modes, and apply Gonze and Lee's formulas.", "caveats": ["Our DFT code calculated the response to a field and the vibrations at Γ by perturbation theory in r²SCAN0, for the relaxed crystal. The force constants come from a coarser k-mesh than usual, and are corrected by the change that r²SCAN shows between the two. The field's k-mesh was a little too coarse. So the response is corrected by two thirds of the change that r²SCAN shows from that mesh to a converged one, since HSE06's electronic permittivity changed by about that share in our tests.", "Those differ slightly, which adds to the error of any difference between the runs, and can by itself fail a check."]}, "values": {"electronic_permittivity": 3.65, "static_permittivity": 20.1, "refractive_index": 1.911, "birefringence": 0.011, "lowest_optical_vibration_at_Γ_in_cm⁻¹": 109, "highest_vibration_at_Γ_without_the_longitudinal_shift_in_cm⁻¹": 886, "highest_vibration_at_Γ_with_the_longitudinal_shift_in_cm⁻¹": 886}, "structure": {"cell": {"a": 5.339, "b": 5.394, "c": 9.257, "beta": 125.09}, "sites": [["Ca", "4e", 0.2421, 0.0342, 0.7491], ["Al", "2a", 0, 0, 0], ["Ta", "2d", 0.5, 0, 0.5], ["O", "4e", 0.1727, 0.218, 0.4638], ["O", "4e", 0.2454, 0.71, 0.4633], ["O", "4e", 0.3153, 0.0155, 0.2453]], "relaxed_in": "r²SCAN0", "starting_structure": "a calculated one from the Open Quantum Materials Database"}, "notes_on_the_results": {"notes": ["Our DFT code calculated the response to a field and the vibrations at Γ by perturbation theory in r²SCAN0, for the relaxed crystal. The force constants come from a coarser k-mesh than usual, and are corrected by the change that r²SCAN shows between the two. The field's k-mesh was a little too coarse. So the response is corrected by two thirds of the change that r²SCAN shows from that mesh to a converged one, since HSE06's electronic permittivity changed by about that share in our tests. Uncorrected, its mean is 3.62.", "Electronic permittivity ε∞, with the ions held: 3.65 along b, and from 3.63 to 3.67 in the plane of a and c, with a mean of 3.65. Well below the gap and above the vibrations, the mean gives a refractive index of 1.911, and the birefringence is 0.011.", "Born charges in e, as means over directions: Ca +2.43, Al +3.74, Ta +6.07, O1 −2.44 (principal values −3.64, −1.85 and −1.83), O2 −2.45 (principal values −3.70, −1.84 and −1.81), O3 −2.45 (principal values −3.66, −1.91 and −1.76).", "Static permittivity, with the ions free and the cell held: 20.7 along b, and from 19.1 to 20.7 in the plane of a and c, with a mean of 20.1. Of the 16.5 that the ions add to the mean, 2.60 comes from the vibration at 281 cm⁻¹ (kinetic energy 62% O and 33% Ta), 2.35 from that at 280 cm⁻¹ (60% O and 31% Ta) and 1.79 from that at 289 cm⁻¹ (72% O and 18% Ta). The lowest vibration that adds 0.1 or more is at 112 cm⁻¹ (68% Ta and 24% Ca), and adds 0.13. The polar vibrations' mean frequency, weighted by what each adds and taken over inverse squares, is 253 cm⁻¹.", "Optical vibrations at Γ, without the longitudinal shift, run from 109 to 886 cm⁻¹, and number 57. The lowest one's kinetic energy is 68% Ta, 20% Ca and 10% O, and the highest one's 100% O. With the field that a long polar wave brings, the polar vibrations reach 822 cm⁻¹ at most, so the highest frequency is still the 886 of one that isn't polar."]}, "run_times": {"this_calculation": ["Our DFT code, r²SCAN0 DFPT Γ-point phonons with their ground state (20 atoms, 18 k-points): 15 min on 16 vCPUs (AMD EPYC).", "Our DFT code, r²SCAN DFPT Γ-point phonons with their ground state, 2 runs (20 atoms): 11 s (18 k-points) and 17 s (36 k-points) on 16 vCPUs (AMD EPYC).", "Our DFT code, r²SCAN0 single point (20 atoms, 12 k-points): 10 s on 16 vCPUs (AMD EPYC).", "Our DFT code, r²SCAN0 DFPT permittivity and Born charges with their ground state (20 atoms, 12 k-points): 1.9 min on 16 vCPUs (AMD EPYC).", "Our DFT code, r²SCAN DFPT permittivity and Born charges with their ground state (20 atoms, 12 k-points): 18 s on 16 vCPUs (AMD EPYC).", "Our DFT code, r²SCAN DFPT permittivity and Born charges with their ground state (20 atoms, 36 k-points, further k-points of its own for the field's response): 19 s on 16 vCPUs (Intel Xeon).", "Together these used 4.9 vCPU-hours."]}}